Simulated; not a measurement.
{"material": "amorphous Si₅₀H₃₃N₁₇ at 1.855 g/cm³", "family": "covalent amorphous films", "design": {"base": "Si", "second": "N", "second_percent": 17, "third": "H", "third_percent": 33, "fourth": null, "fourth_percent": 0, "packing": 80}, "nominal_atomic_percent": {"H": 33.0, "N": 17.0, "Si": 50.0}, "method": "One cell of this glass, which learned potentials quenched from the melt and DFT then relaxed. One cell's values scatter about the glass's. Springs hindered gas molecules from forming while it was hot, and where there is Si they also hinder any O from bonding to C or H. The density is an input. So fast a quench leaves far more dangling bonds than a real film has, and the composition may really crystallise or unmix. VASP then calculated the cells in r²SCAN+rVV10 at one k-point, without spin. A learned potential proposes how the ions follow a strain or a field, and directions in which it slides are pinned. That can leave one cell's modulus a fifth too high. The moduli are Voigt's averages, an upper bound. Neighbours are counted within 0.4 Å of the sum of their covalent radii but not across four-membered rings, and their means are over the atoms other than hydrogen. The mean bond length averages each kind of bond's median, and leaves out bonds to hydrogen. The formation energy is from the elements' crystals and molecules, with no correction. The electrons' responses are plain r²SCAN's. The spectrum is of independent electrons on a finer mesh, with the empty bands raised by HSE06's shift. The index is at 633 nm, from ε∞ in a finite field, with that spectrum's dispersion.", "check_against_measurements": {"summary": "Against measurements on deposited films, at their measured densities, this method's mean error, and its root-mean-square error in a change, were: Young's modulus 15% high and 31% (9 cases, and 4 with no value); index 31% high and 76% (10 cases, and 7 with no value); dielectric constant κ 4% low and 23% (13 cases, and 1 with no value). Over amorphous materials of all sorts, they were 1% high and 2% for 50 bond lengths, and 1% high and 13% for 53 coordination numbers. The index did no better than predicting no change. No formation energy or thermal conductivity was compared.", "properties": {"Young's modulus": {"bar": "missed, with an error in a change of 31%, against a bar of 22% and 143% for predicting no change", "least_change_taken_as_resolved": "37%"}, "dielectric constant κ": {"bar": "missed, with an error in a change of 23%, against a bar of 15% and 40% for predicting no change", "least_change_taken_as_resolved": "27%"}, "mean bond length": {"bar": "missed, with an error in a change of 2.7% among films, against a bar of 2% and 22% for predicting no change", "least_change_taken_as_resolved": "4%"}, "mean coordination number": {"bar": "missed, with an error in a change of 13% (15% among films), against a bar of 10% and 69% for predicting no change", "least_change_taken_as_resolved": "17%"}}, "failed": {"refractive index": "an error in a change of 76%, against a bar of 3.5% and 18% for predicting no change"}}, "atoms_in_the_cell": {"H": 42, "N": 22, "Si": 64}, "density_g_per_cm3": 1.855, "youngs_modulus_gpa": 63.276, "mean_coordination": 3.686, "mean_bond_length_angstrom": 2.094, "formation_energy_ev_per_atom": -0.196, "pressure_gpa": -2.88, "bulk_modulus_gpa": 36.037, "shear_modulus_gpa": 26.204, "hse06_gap_between_levels_at_gamma_ev": 0.765, "failures": ["It gave no response to a field. Its ε∞ was very uneven or far too large, as a level in the gap can make it, and is left out."], "structure_from_the_learned_potential": {"cubic_cell_side_angstrom": 12.435, "positions_angstrom": {"H": [[11.456, 9.062, 4.68], [5.271, 3.883, 9.284], [8.663, 6.564, 2.552], [6.989, 0.24, 10.938], [6.694, 8.503, 3.063], [9.808, 9.285, 6.515], [5.036, 1.497, 10.288], [10.858, 11.36, 5.859], [1.894, 7.417, 8.019], [3.89, 4.243, 12.371], [2.489, 1.53, 6.229], [6.923, 3.067, 0.52], [7.387, 3.486, 7.142], [4.821, 7.199, 1.328], [0.071, 8.048, 6.624], [7.837, 6.103, 6.432], [7.689, 4.63, 9.34], [9.134, 6.711, 4.859], [6.706, 5.984, 4.241], [5.496, 1.214, 0.445], [3.254, 4.362, 10.513], [3.278, 1.333, 12.033], [0.292, 11.002, 4.169], [7.345, 10.555, 9.521], [7.21, 2.394, 9.873], [2.496, 7.8, 1.644], [1.84, 1.124, 3.581], [6.52, 1.032, 2.988], [0.417, 2.697, 4.738], [2.747, 11.368, 12.283], [5.431, 8.284, 8.138], [9.555, 8.994, 3.401], [7.838, 8.094, 8.19], [12.319, 6.842, 4.571], [8.544, 7.013, 0.44], [3.194, 2.657, 8.851], [9.111, 1.174, 9.179], [1.616, 1.796, 10.571], [3.264, 7.596, 11.76], [3.482, 0.392, 9.067], [0.744, 10.52, 6.759], [9.999, 2.734, 6.826]], "N": [[6.131, 7.947, 5.596], [4.265, 1.501, 4.303], [6.666, 3.079, 4.623], [5.583, 10.484, 4.487], [3.295, 5.224, 8.12], [1.681, 10.488, 2.066], [3.635, 0.124, 1.914], [3.17, 3.941, 5.577], [5.043, 2.316, 6.765], [4.253, 11.947, 6.788], [3.868, 9.245, 6.184], [6.623, 10.332, 6.936], [5.511, 5.147, 6.364], [4.147, 8.224, 3.617], [6.554, 0.384, 5.562], [8.963, 11.525, 7.641], [1.612, 8.828, 4.566], [4.28, 9.718, 1.134], [6.436, 0.284, 8.401], [8.482, 10.835, 4.84], [2.903, 11.353, 4.36], [2.889, 6.436, 5.527]], "Si": [[9.791, 1.94, 0.403], [5.568, 0.654, 6.963], [0.106, 8.186, 5.151], [12.337, 4.028, 5.211], [5.53, 9.775, 12.295], [3.614, 9.975, 10.083], [3.153, 0.443, 3.526], [3.918, 7.661, 10.409], [11.837, 8.117, 0.742], [12.186, 8.017, 10.783], [2.054, 4.988, 4.755], [6.587, 6.316, 5.679], [0.153, 10.372, 1.18], [4.094, 10.82, 5.457], [9.042, 10.387, 3.239], [11.122, 4.73, 3.216], [3.118, 11.037, 1.226], [9.933, 8.857, 10.577], [0.992, 2.854, 1.432], [4.162, 3.859, 1.349], [0.234, 1.242, 10.519], [10.823, 11.579, 2.129], [1.012, 11.279, 8.014], [0.111, 5.835, 1.634], [5.699, 8.778, 4.109], [7.516, 5.921, 12.188], [1.585, 10.395, 3.802], [3.889, 8.195, 1.905], [1.163, 9.948, 10.052], [11.349, 3.135, 7.33], [6.888, 11.143, 5.366], [6.196, 7.665, 11.183], [10.882, 4.463, 9.374], [0.157, 4.387, 12.238], [8.085, 7.752, 9.621], [7.852, 10.319, 1.091], [3.794, 5.273, 6.483], [0.092, 11.456, 11.449], [6.422, 1.145, 9.915], [2.392, 6.424, 9.006], [3.326, 11.595, 8.249], [9.777, 2.907, 2.546], [0.368, 5.759, 10.21], [3.622, 2.314, 5.717], [3.116, 8.091, 5.024], [9.116, 5.765, 3.714], [6.031, 1.474, 4.302], [9.458, 8.586, 0.409], [10.295, 11.18, 10.756], [7.341, 11.234, 8.21], [11.511, 1.432, 2.019], [2.119, 4.686, 2.423], [3.798, 3.952, 9.204], [5.525, 8.962, 6.848], [11.133, 2.923, 11.179], [6.209, 3.539, 6.264], [4.076, 1.464, 0.842], [7.739, 3.818, 3.426], [9.352, 12.008, 0.307], [6.592, 4.279, 1.338], [12.066, 0.857, 8.266], [9.58, 10.719, 6.221], [9.944, 0.0, 8.777], [8.687, 5.496, 10.031]]}}, "structure_relaxed_by_dft": {"cubic_cell_side_angstrom": 12.435, "positions_angstrom": {"H": [[11.445, 8.965, 4.507], [5.303, 3.9, 9.255], [8.659, 6.637, 2.536], [7.152, 0.311, 10.897], [6.711, 8.52, 3.064], [9.773, 9.255, 6.52], [5.135, 1.529, 10.326], [10.875, 11.315, 5.852], [1.845, 7.427, 8.018], [3.848, 4.246, 12.368], [2.482, 1.522, 6.274], [6.887, 3.146, 0.517], [7.387, 3.486, 7.157], [4.804, 7.179, 1.342], [12.378, 7.962, 6.515], [7.835, 6.033, 6.348], [7.651, 4.66, 9.341], [9.089, 6.758, 4.85], [6.612, 6.014, 4.19], [5.619, 1.173, 0.632], [3.319, 4.376, 10.548], [3.506, 1.283, 11.988], [0.279, 11.02, 4.217], [7.343, 10.56, 9.535], [7.285, 2.452, 9.784], [2.464, 7.756, 1.701], [1.809, 1.097, 3.596], [6.505, 1.035, 2.973], [0.389, 2.671, 4.718], [2.72, 11.356, 12.286], [5.439, 8.282, 8.169], [9.51, 9.002, 3.367], [7.846, 8.064, 8.135], [12.412, 6.778, 4.43], [8.561, 7.072, 0.407], [3.209, 2.679, 8.856], [9.161, 1.174, 9.197], [1.603, 1.81, 10.59], [3.257, 7.568, 11.774], [3.502, 0.411, 9.109], [0.757, 10.501, 6.788], [10.0, 2.688, 6.835]], "N": [[6.137, 7.956, 5.612], [4.244, 1.516, 4.313], [6.643, 3.097, 4.628], [5.583, 10.481, 4.505], [3.296, 5.246, 8.136], [1.651, 10.502, 2.092], [3.641, 0.109, 1.924], [3.148, 3.945, 5.597], [5.034, 2.322, 6.772], [4.266, 11.941, 6.818], [3.876, 9.243, 6.202], [6.625, 10.342, 6.947], [5.5, 5.152, 6.367], [4.149, 8.228, 3.639], [6.535, 0.396, 5.556], [8.979, 11.524, 7.643], [1.609, 8.838, 4.584], [4.241, 9.689, 1.137], [6.466, 0.303, 8.395], [8.478, 10.841, 4.851], [2.914, 11.35, 4.369], [2.88, 6.438, 5.53]], "Si": [[9.762, 1.961, 0.397], [5.571, 0.666, 6.97], [0.096, 8.121, 5.046], [12.312, 4.008, 5.188], [5.507, 9.749, 12.319], [3.668, 9.985, 10.129], [3.14, 0.446, 3.532], [3.889, 7.652, 10.413], [11.821, 8.137, 0.765], [12.193, 8.009, 10.8], [2.032, 4.986, 4.763], [6.565, 6.312, 5.647], [0.112, 10.398, 1.211], [4.096, 10.821, 5.473], [9.039, 10.413, 3.238], [11.074, 4.724, 3.217], [3.091, 11.03, 1.244], [9.948, 8.845, 10.508], [1.141, 2.678, 1.356], [4.104, 3.848, 1.351], [0.223, 1.241, 10.551], [10.799, 11.635, 2.135], [1.035, 11.27, 8.033], [0.064, 5.816, 1.626], [5.707, 8.78, 4.116], [7.503, 5.938, 12.176], [1.57, 10.411, 3.835], [3.865, 8.168, 1.933], [1.183, 9.962, 10.081], [11.354, 3.129, 7.309], [6.886, 11.155, 5.373], [6.198, 7.666, 11.117], [10.887, 4.448, 9.39], [0.181, 4.322, 12.272], [8.089, 7.748, 9.574], [7.822, 10.373, 1.071], [3.787, 5.278, 6.491], [0.103, 11.462, 11.48], [6.51, 1.194, 9.891], [2.353, 6.43, 9.001], [3.356, 11.607, 8.29], [9.704, 2.9, 2.541], [0.38, 5.723, 10.246], [3.602, 2.321, 5.738], [3.11, 8.099, 5.042], [9.105, 5.82, 3.697], [6.013, 1.488, 4.291], [9.452, 8.619, 0.338], [10.326, 11.167, 10.757], [7.354, 11.239, 8.22], [11.502, 1.492, 2.019], [2.03, 4.625, 2.434], [3.825, 3.975, 9.214], [5.532, 8.963, 6.87], [11.097, 2.916, 11.187], [6.202, 3.544, 6.279], [4.165, 1.439, 0.874], [7.717, 3.868, 3.439], [9.359, 12.024, 0.29], [6.531, 4.335, 1.366], [12.103, 0.85, 8.278], [9.58, 10.699, 6.226], [9.977, 12.429, 8.779], [8.689, 5.496, 10.016]]}}, "run_times": ["melt and quenches on learned NEPs in LAMMPS, and an anneal on PET-MAD-S 1.6, 6 runs (128 to 132 atoms): 5,037 to 5,230 s each on 4 vCPUs (AMD EPYC).", "r²SCAN+rVV10 relaxation in VASP, 6 runs (128 to 132 atoms): 377 to 1,442 s each on 16 vCPUs (AMD EPYC, Intel Xeon).", "r²SCAN response to a field in VASP, 4 runs (128 to 132 atoms): 1,192 to 3,266 s each on 16 vCPUs (AMD EPYC, Intel Xeon).", "r²SCAN+rVV10 force constants in VASP, 4 runs (128 to 132 atoms): 549 to 1,252 s each on 16 vCPUs (AMD EPYC, Intel Xeon).", "r²SCAN+rVV10 elastic constants in VASP, 6 runs (128 to 132 atoms): 939 to 1,664 s each on 16 vCPUs (AMD EPYC, Intel Xeon).", "HSE06 levels in VASP, 4 runs (128 to 132 atoms): 140 to 161 s each on 16 vCPUs (AMD EPYC).", "r²SCAN optical spectrum in VASP, 4 runs (128 to 132 atoms): 448 to 3,599 s each on 16 vCPUs (AMD EPYC, Intel Xeon).", "r²SCAN response to a field in VASP (again, by damped steps, as the Born charges had missed their sum rule) (128 atoms): 2,706 s on 16 vCPUs (Intel Xeon)."]}